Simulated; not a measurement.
{"series": "Ions by the loss of Cl from GaEt₃₋ₙClₙ, in the gas", "what_changes": "the number of Et ligands that Cl replaces, n", "about": "These values are gathered from the members' own records, and the series may have further members that aren't given here. A pair of members is compared in the methods that have both. The methods disagree on it if two put it in opposite orders, each by more than any stated margin, and it's otherwise too close to tell if one is within that margin. Signs are counted likewise. A percentage is null where the mean size is within the margin. Agreement between methods doesn't show that they're right.", "quantities": [{"quantity": "the threshold at 0 K of dissociative attachment, with the electron on what is lost, in eV", "methods_and_checks": ["A threshold is the least energy that an electron has to bring for the parts at rest, with no barrier or resonance calculated, and a negative one means that the step gives out energy. Single points in PySCF, in a triple-zeta basis with diffuse functions (quadruple zeta for CCSD(T)), on ωB97X-D3(BJ) structures, with a shared spin–orbit shift and, unless the value is vertical, zero-point energy. A member may never have been made. Each ion has the lowest form that any start reached. Other isomers weren't searched for, and may lie lower. Thresholds of attachment aren't checked against measurements."], "members": [{"member": "e⁻ + GaEt2Cl → GaEt2 + Cl⁻", "ωB97M-V": 1.15, "PBE0-D3(BJ)": 1.14, "r²SCAN-D4": 1.12, "B2GP-PLYP-D3(BJ)": 1.2, "CCSD(T)": 1.22}, {"member": "e⁻ + GaEtCl2 → GaEtCl + Cl⁻", "ωB97M-V": 0.77, "PBE0-D3(BJ)": 0.78, "r²SCAN-D4": 0.75, "B2GP-PLYP-D3(BJ)": 0.83, "CCSD(T)": 0.87}], "agreement": {"margin": 0.05, "all methods": {"on_each_member's_sign": {"agree": 2, "disagree": 0}, "on_each_pair's_order": {"agree": 1, "disagree": 0}}, "PBE0-D3(BJ) against ωB97M-V": {"on_each_member's_sign": {"agree": 2, "disagree": 0}, "on_each_pair's_order": {"agree": 1, "disagree": 0}, "mean_difference": 0.0, "mean_absolute_difference_as_percent_of_the_mean_size": 1.0, "mean_absolute_difference_in_changes_between_members_as_percent_of_their_mean_size": 5.3}, "r²SCAN-D4 against ωB97M-V": {"on_each_member's_sign": {"agree": 2, "disagree": 0}, "on_each_pair's_order": {"agree": 1, "disagree": 0}, "mean_difference": -0.025, "mean_absolute_difference_as_percent_of_the_mean_size": 2.6, "mean_absolute_difference_in_changes_between_members_as_percent_of_their_mean_size": 2.6}, "B2GP-PLYP-D3(BJ) against ωB97M-V": {"on_each_member's_sign": {"agree": 2, "disagree": 0}, "on_each_pair's_order": {"agree": 1, "disagree": 0}, "mean_difference": 0.055, "mean_absolute_difference_as_percent_of_the_mean_size": 5.7, "mean_absolute_difference_in_changes_between_members_as_percent_of_their_mean_size": 2.6}, "CCSD(T) against ωB97M-V": {"on_each_member's_sign": {"agree": 2, "disagree": 0}, "on_each_pair's_order": {"agree": 1, "disagree": 0}, "mean_difference": 0.085, "mean_absolute_difference_as_percent_of_the_mean_size": 8.9, "mean_absolute_difference_in_changes_between_members_as_percent_of_their_mean_size": 7.9}}}, {"quantity": "the threshold at 0 K of dissociative ionisation, in eV", "methods_and_checks": ["A threshold is the least energy that an electron has to bring for the parts at rest, with no barrier or resonance calculated, and a negative one means that the step gives out energy. Single points in PySCF, in a triple-zeta basis with diffuse functions (quadruple zeta for CCSD(T)), on ωB97X-D3(BJ) structures, with a shared spin–orbit shift and, unless the value is vertical, zero-point energy. A member may never have been made. Each ion has the lowest form that any start reached. Other isomers weren't searched for, and may lie lower. The check that follows covers only the members that are marked as within it. On 16 measured thresholds of dissociative ionisation (of halomethanes, three hydrides and three carbonyls), ωB97M-V is off by a mean of 0.25 eV (2.1%), which passes the limit of 3% that was set beforehand, as do its trends."], "members": [{"member": "e⁻ + GaEt2Cl → GaEt2⁺ + Cl + 2 e⁻", "ωB97M-V": 10.49, "PBE0-D3(BJ)": 10.42, "r²SCAN-D4": 10.54, "B2GP-PLYP-D3(BJ)": 10.43, "CCSD(T)": 10.56}, {"member": "e⁻ + GaEtCl2 → GaEtCl⁺ + Cl + 2 e⁻", "ωB97M-V": 11.21, "PBE0-D3(BJ)": 11.17, "r²SCAN-D4": 11.27, "B2GP-PLYP-D3(BJ)": 11.16, "CCSD(T)": 11.28}], "agreement": {"margin": 0.05, "all methods": {"on_each_member's_sign": {"agree": 2, "disagree": 0}, "on_each_pair's_order": {"agree": 1, "disagree": 0}}, "PBE0-D3(BJ) against ωB97M-V": {"on_each_member's_sign": {"agree": 2, "disagree": 0}, "on_each_pair's_order": {"agree": 1, "disagree": 0}, "mean_difference": -0.055, "mean_absolute_difference_as_percent_of_the_mean_size": 0.5, "mean_absolute_difference_in_changes_between_members_as_percent_of_their_mean_size": 4.2}, "r²SCAN-D4 against ωB97M-V": {"on_each_member's_sign": {"agree": 2, "disagree": 0}, "on_each_pair's_order": {"agree": 1, "disagree": 0}, "mean_difference": 0.055, "mean_absolute_difference_as_percent_of_the_mean_size": 0.5, "mean_absolute_difference_in_changes_between_members_as_percent_of_their_mean_size": 1.4}, "B2GP-PLYP-D3(BJ) against ωB97M-V": {"on_each_member's_sign": {"agree": 2, "disagree": 0}, "on_each_pair's_order": {"agree": 1, "disagree": 0}, "mean_difference": -0.055, "mean_absolute_difference_as_percent_of_the_mean_size": 0.5, "mean_absolute_difference_in_changes_between_members_as_percent_of_their_mean_size": 1.4}, "CCSD(T) against ωB97M-V": {"on_each_member's_sign": {"agree": 2, "disagree": 0}, "on_each_pair's_order": {"agree": 1, "disagree": 0}, "mean_difference": 0.07, "mean_absolute_difference_as_percent_of_the_mean_size": 0.6, "mean_absolute_difference_in_changes_between_members_as_percent_of_their_mean_size": 0.0}}}, {"quantity": "the threshold at 0 K of dissociative attachment, with the electron on what remains, in eV", "methods_and_checks": ["A threshold is the least energy that an electron has to bring for the parts at rest, with no barrier or resonance calculated, and a negative one means that the step gives out energy. Single points in PySCF, in a triple-zeta basis with diffuse functions (quadruple zeta for CCSD(T)), on ωB97X-D3(BJ) structures, with a shared spin–orbit shift and, unless the value is vertical, zero-point energy. A member may never have been made. Each ion has the lowest form that any start reached. Other isomers weren't searched for, and may lie lower. Thresholds of attachment aren't checked against measurements."], "members": [{"member": "e⁻ + GaEt2Cl → GaEt2⁻ + Cl", "ωB97M-V": 3.68, "PBE0-D3(BJ)": 3.72, "r²SCAN-D4": 3.73, "B2GP-PLYP-D3(BJ)": 3.71, "CCSD(T)": 3.62}, {"member": "e⁻ + GaEtCl2 → GaEtCl⁻ + Cl", "ωB97M-V": 2.47, "PBE0-D3(BJ)": 2.55, "r²SCAN-D4": 2.59, "B2GP-PLYP-D3(BJ)": 2.53, "CCSD(T)": 2.48}], "agreement": {"margin": 0.05, "all methods": {"on_each_member's_sign": {"agree": 2, "disagree": 0}, "on_each_pair's_order": {"agree": 1, "disagree": 0}}, "PBE0-D3(BJ) against ωB97M-V": {"on_each_member's_sign": {"agree": 2, "disagree": 0}, "on_each_pair's_order": {"agree": 1, "disagree": 0}, "mean_difference": 0.06, "mean_absolute_difference_as_percent_of_the_mean_size": 2.0, "mean_absolute_difference_in_changes_between_members_as_percent_of_their_mean_size": 3.3}, "r²SCAN-D4 against ωB97M-V": {"on_each_member's_sign": {"agree": 2, "disagree": 0}, "on_each_pair's_order": {"agree": 1, "disagree": 0}, "mean_difference": 0.085, "mean_absolute_difference_as_percent_of_the_mean_size": 2.8, "mean_absolute_difference_in_changes_between_members_as_percent_of_their_mean_size": 5.8}, "B2GP-PLYP-D3(BJ) against ωB97M-V": {"on_each_member's_sign": {"agree": 2, "disagree": 0}, "on_each_pair's_order": {"agree": 1, "disagree": 0}, "mean_difference": 0.045, "mean_absolute_difference_as_percent_of_the_mean_size": 1.5, "mean_absolute_difference_in_changes_between_members_as_percent_of_their_mean_size": 2.5}, "CCSD(T) against ωB97M-V": {"on_each_member's_sign": {"agree": 2, "disagree": 0}, "on_each_pair's_order": {"agree": 1, "disagree": 0}, "mean_difference": -0.025, "mean_absolute_difference_as_percent_of_the_mean_size": 1.1, "mean_absolute_difference_in_changes_between_members_as_percent_of_their_mean_size": 5.8}}}]}